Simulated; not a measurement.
{"formula": "Ho2Se3", "space_group": "Fddd", "property": "orbital make-up of the electronic states", "method": {"name": "r²SCAN+rVV10, with Löwdin's projections of the states", "program": "our DFT code", "known_error": "In our tests on 61 crystals, our DFT code and VASP agreed within 0.05 eV on a centre and 1 point on a share nine times in ten, but another choice of orbitals often changes a share by 10 to 60% of itself, and typically moves a centre by 0.1 eV, or by 0.3 for an early metal's d and 0.7 for a metal's p."}, "notes": ["Our DFT code projects the states on free atoms' orbitals, made orthogonal by Löwdin's method, and our own script averages over energy, so counts and shares are approximate.", "A shell's centre is the mean energy of the middle 80% of its filled states, over all its element's atoms, and its marks are the means around their 10% and 90% points. Its count includes its share of the bonds, so a formally empty shell has one too.", "Energies are from the valence-band top, and states are counted down to −17 eV. A shell may have gaps between its marks, so its centre is a mean and needn't be a level. Weight in a distant band can pull a mark far out, and the centre too.", "The shares of the highest filled and the lowest empty state are means over any states that are degenerate with them. Those within 0.3 eV can differ, since a flatter band nearby can outweigh that state.", "The rest of the states lies in shells that aren't named, such as most elements' outer s, or in no orbital, as between the atoms. Most metals' empty p shells aren't projected on, so their neighbours' counts and shares take in part of that weight.", "The d shell of Ho is wide enough to take in part of the neighbours' states, so its weight in the filled states can be too high.", "These states are calculated without spin–orbit coupling, which would split Se 4p.", "The remaining notes are on the crystal's structure and ground state.", "Ho is calculated as trivalent, with its 4f electrons held in the core, so their moment and levels are left out. Its PAW file is pslibrary's, regenerated with an added f projector that was set by agreement with VASP.", "The gap in r²SCAN+rVV10 is typically 20 to 30% too narrow, by our tests."], "structure": {"origin_choice": 2, "cell": {"a": 8.101, "b": 11.363, "c": 24.185}, "sites": [["Ho", "16g", 0.125, 0.125, 0.0409], ["Ho", "16g", 0.125, 0.125, 0.3776], ["Se", "16e", 0.369, 0.125, 0.125], ["Se", "32h", 0.1185, 0.3731, 0.2064]], "relaxed_in": "r²SCAN+rVV10", "starting_structure": "a calculated one from the Materials Project"}, "values": {"filled_shells": {"Ho 5d": {"electrons_per_atom": 1.8, "centre_eV": null, "lower_mark_eV": null, "upper_mark_eV": -1.1}, "Se 4p": {"electrons_per_atom": 4.6, "centre_eV": -1.9, "lower_mark_eV": -3.3, "upper_mark_eV": -0.7}}, "shares_within_0.3_eV_of_the_valence_band_top_percent": {"Se 4p": 94, "Ho 5d": 4, "the rest": 2}, "shares_within_0.3_eV_of_the_conduction_band_bottom_percent": {"Ho 5d": 88, "Se 4p": 7, "the rest": 5}, "shares_of_the_highest_filled_state_percent": {"Se 4p": 98, "Ho 5d": 1, "the rest": 1}, "shares_of_the_lowest_empty_state_percent": {"Ho 5d": 91, "Se 4p": 5, "the rest": 4}}, "ground_state": {"method": "r²SCAN+rVV10", "program": "our DFT code", "energy_above_hull_meV_per_atom": 0, "magnetic_order_without_4f_moments": "none"}, "notes_on_the_results": {"notes": ["Part of Ho 5d lies far down, among the s bands, which pull its lower mark down to −11.1 eV, and can pull its centre too, which comes out at −3.03 eV, so neither is given as a value."]}, "run_times": {"this_property": ["Our DFT code, r²SCAN+rVV10 single point with density of states (20 atoms, 4×4×4 k-mesh, 9×9×9 k-mesh for the density of states): 1.7 min on 16 vCPUs (AMD EPYC)."]}}